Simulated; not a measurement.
{"formula": "PdP2S6", "space_group": "C2", "property": "piezoelectric response", "method": {"name": "r²SCAN+rVV10, from the Berry phases and stresses of strained cells, the Born charges and the vibrations at Γ, at 0 K, with the response to a field in r²SCAN", "program": "dft", "known_error": "In our tests of r²SCAN on three crystals like wurtzite, d₃₃ was 2 to 20% from the measured one, and a soft crystal's coefficients, or those whose electrons' and atoms' parts largely cancel, can be much further off."}, "notes": ["The coefficients are the independent ones of one domain, in Voigt's notation, with x along a and y in the plane of a and b. e is for a held strain, and d for a free crystal. Both change sign in the inverted crystal."], "caution": "The crystal's structure or ground state is in some doubt; see the notes after the results.", "structure": {"cell": {"a": 5.796, "b": 10.041, "c": 6.71, "beta": 106.09}, "sites": [["Pd", "2a", 0, 0, 0], ["P", "4c", 0.0541, 0.6668, 0.1678], ["S", "4c", 0.2357, 0.8402, 0.2465], ["S", "4c", 0.2389, 0.1591, 0.244], ["S", "4c", 0.2406, 0.0012, 0.7556]], "relaxed_in": "r²SCAN+rVV10", "starting_structure": "a calculated one from the Alexandria database"}, "values": {"largest_longitudinal_e_C_per_m2": 0.27, "largest_longitudinal_d_pC_per_N": 4.1, "largest_shear_d_pC_per_N": 8.1, "size_of_hydrostatic_d_pC_per_N": 0.0, "largest_longitudinal_g_mV_m_per_N": 32.6, "largest_thickness_coupling_k2_percent": 0.5, "largest_shear_thickness_coupling_k2_percent": 1.4, "largest_clamped_film_e31f_C_per_m2": 0.34, "largest_harvesting_figure_GPa": 0.86, "e_C_per_m2": {"e14": -0.02, "e16": -0.26, "e21": -0.26, "e22": 0.27, "e23": 0.0, "e25": -0.02, "e34": -0.01, "e36": 0.01}, "d_pC_per_N": {"d14": -4.2, "d16": -7.4, "d21": -3.5, "d22": 3.6, "d23": 0.0, "d25": -3.1, "d34": -1.6, "d36": 0.1}, "elastic_constants_GPa": {"C11": 101, "C12": 27.4, "C13": 5.3, "C22": 101, "C23": 5.9, "C33": 33.9, "C44": 5.2, "C55": 7.8, "C66": 35.9, "C15": -0.5, "C25": -0.7, "C35": 0.2, "C46": -0.8}}, "ground_state": {"method": "r²SCAN+rVV10", "program": "dft", "energy_above_hull_meV_per_atom": 48, "magnetic_order": "none"}, "notes_on_the_results": {"notes": ["The longitudinal e is largest in size along b, at +0.27 C/m². Of that, −0.13 comes from the electrons with the atoms held, and +0.40 from the atoms' shifts, to which the vibration at 557 cm⁻¹ (60% P and 40% S, by kinetic energy) gives +0.26.", "A plate's most nearly longitudinal thickness vibration has a coupling k² of up to 0.5%, with the plate's normal along b. Along it, the static permittivity with the cell held is 15.4, and the stiffness against stretching is 101 GPa. A shear thickness vibration's k² is up to 1.4%, with the normal along (x, y, z) = (0.99, 0.00, 0.13). Its motion is along (x, y, z) = (0.00, 1.00, 0.00), with an e of 0.26 C/m² in size and a stiffness at zero field of 35.2 GPa. The static permittivity along that normal is 14.9.", "In a film that its substrate holds in the plane, the transverse coefficient e₃₁,f, which is the charge on its faces for a stretch in the plane, is up to 0.34 C/m² in size, with the film's normal along (x, y, z) = (0.87, 0.50, 0.00). With that normal, e₃₁,f is +0.34 C/m² for a stretch along (x, y, z) = (−0.50, 0.87, −0.03), against +0.01 for one across that. Of the +0.34, −0.18 comes from the electrons with the atoms held, and +0.52 from the atoms' shifts. The harvesting figure e₃₁,f²/ε is up to 0.86 GPa, with the normal along (x, y, z) = (0.87, 0.50, 0.00), where the film's relative permittivity is 15.2.", "In size, the largest longitudinal d is 4.1 pC/N, along (x, y, z) = (0.82, 0.51, 0.28). The largest voltage coefficient g of a plate with electrodes on its faces, which is d over the free crystal's permittivity, both along its normal, is 32.6 mV m/N, along (x, y, z) = (0.75, 0.49, 0.44). The largest shear coefficient of any cut is 8.1 pC/N in size, with the field along (x, y, z) = (0.95, 0.00, 0.30), and the shear in a plane that contains the field. The hydrostatic coefficient, which is the polarisation that an equal pressure on all sides gives, is 0.0 pC/N in size. For a field along the polar axis, in whichever sense gives the larger result, the least of the three principal strain coefficients is −3.6 pC/N.", "The remaining notes are on the crystal's structure and ground state.", "At its size, the gap in r²SCAN+rVV10 is typically 20 to 40% too narrow, by our tests, and can be under half the real one."]}, "run_times": {"this_property": ["r²SCAN+rVV10 finite-difference Γ-point phonons with their ground state (9 atoms, 108 k-points): 2.6 min on 16 vCPUs (Intel Xeon).", "r²SCAN DFPT permittivity and Born charges with their ground state (9 atoms, 108 k-points, further k-points of its own for the field's response): 36 s on 16 vCPUs (Intel Xeon).", "r²SCAN+rVV10 single point with Berry-phase polarisation, 9 runs (9 atoms, 448 k-points): 7 to 30 s each on 16 vCPUs, summing to 3.3 min.", "Together these used 1.7 vCPU-hours."]}}